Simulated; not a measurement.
{"capacitor": "A film of tetragonal (P4mm) PbTiO₃ (001), 17 cation planes thick, ending in TiO₂, at −3% strain, between SrO-ended SrRuO₃(001) electrodes", "model": "It's a periodic stack at 0 K, which starts as one domain with abrupt, coherent interfaces, though the search may move their outermost anions. One slab of the electrode joins the film's top to the next image's bottom, which shorts the capacitor. The cell's area is 14.2 Å², each plane has 1 of the film's cations, and the electrodes are strained onto it. The strain is biaxial, and counted from the stress-free polar bulk. Below, the bulk is a crystal that is held at the film's lattice in the plane, and relaxed across it. All but three planes at each face of the film move sideways as one, so in its middle the octahedra can't tilt, nor the film polarise in its plane. Each electrode is centred on the fourfold axis of a simple perovskite's cell, and the stack is held to whatever symmetry it has.", "method": "Plane-wave PAW DFT in VASP 6.6.1 at 520 eV, with 6 irreducible k-points, Gaussian smearing of 0.15 eV and no spin. For each face the learned potential PET-MAD proposed structures, from the registries that keep a simple perovskite's fourfold axis, at one orientation of the electrode. The whole stack's atoms and its third cell vector were then relaxed in r²SCAN+rVV10, with PET-MAD proposing the steps. Every other method is a single point on that structure. A barrier is the distance from the Fermi level to the film's band edge, extrapolated to its outermost cations along the straight line of the electrostatic potential at its middle's atoms, whose slope is the field. In a polar (001) fluorite that line is fitted with a tail from each face, which falls to 31% a plane, so its field is the one that the middle would have without the faces' distortions. r²SCAN+rVV10's edges are those of a crystal that repeats the film's middle, on a Γ-centred mesh and without spin–orbit coupling. Each other method's edges are those, moved by its difference from r²SCAN+rVV10 in the bulk. r²SCAN+rVV10, PBEsol, LDA and RPBE, whose gaps are too small, are each self-consistent in the whole stack, as is TASK, whose gap is wider. The values with HSE06's edges keep r²SCAN+rVV10's potential and Fermi level in the stack. HSE06's shift of the bulk's edges is calculated with the PAW file Pb_d, and everything else with Pb_d_GW. The polarisation is the Berry phase of the crystal that repeats the middle, and the displacement field adds the electrons' response to the film's field, by PBEsol's optical permittivity. A layer's offset is null where it lacks a fifth or more of the bulk's anions. A contact is a pair within 1.2 times the sum of its covalent radii, and isn't a bond where anions lie between two metals.", "known_errors": "These ideal interfaces miss our marks against measured ones, which are rough, oxidised and full of defects. Our 52 barriers with HSE06's edges are a mean of 0.6 eV (28%) off, counting three that we couldn't calculate as wholly wrong, and their changes between electrodes 0.47 eV (94%), with 71% of signs right. In GaN the Fermi level always came out too near the valence band, by up to 1.2 eV. In our own tests, HSE06 in the whole stack differed from its edges alone by a mean of 0.15 eV, and by up to 0.7 (25%). An electrode twice as thick moved two stacks' barriers by up to 0.07 eV (3%), and Quantum ESPRESSO matched VASP's PBEsol barriers to a mean of 0.01 eV (under 1%). The barriers' changes on switching also miss our mark. Eight are a mean of 0.7 eV (130%) from measured ones, which is worse than guessing no change. SrRuO₃'s screening length on BaTiO₃ is 2.1 and 3.4 times two measured ones. An electrode twice as thick moved two stacks' changes by 0.05 eV (14 and 10%). Faces of nearly the same energy can have very different barriers, and the search can miss a lower one. Between HfO₂, Hf₀.₅Zr₀.₅O₂ and ZrO₂ on one electrode, beyond the usual shift between those films, 30% of the barriers differed by over 0.25 eV (14% of their mean), and the worst by 2.5 eV, which can reverse the change on switching. So such a difference may come from the face that was found, and not from the film or electrode.", "numerical_checks": "The relaxation took 23 DFT points, and left a largest force of 0.019 eV/Å. A single point with spin ended with moments of up to 1.34 µB, on Ru, and an energy 0.200 eV a cell lower. A finer k-mesh moves PBEsol's barriers by up to 0.064 eV (3.7% of its gap), and the voltage across the film from -2.301 to -2.183 V (by 5%). Spin moves r²SCAN+rVV10's barriers by up to 0.029 eV (1.4% of its gap), and the voltage across the film from -2.768 to -2.726 V (by 2%).", "doubts": ["Some of these results are doubtful; see the notes after them."], "the_film's_bulk": {"lattice": "held at the film's in the plane", "atoms_in_its_cell": 5, "that_cell's_r²SCAN+rVV10_edges_A": [3.762, 3.762, 4.567], "angles_deg": [90.0, 90.0, 90.0], "gaps_eV": {"r²SCAN+rVV10": 2.1, "PBEsol": 1.75, "LDA": 1.69, "RPBE": 1.84, "TASK": 2.62, "HSE06": 3.02}, "the_polar_phase's_r²SCAN+rVV10_polarisation_across_the_film_uC_per_cm2": 117.7, "its_PBEsol_optical_permittivity": 6.36}, "the_electrodes": {"crystal": "cubic perovskite SrRuO₃", "face": "SrO-ended SrRuO₃(001)", "r²SCAN+rVV10_bulk_a_b_c_A": [3.919, 3.919, 3.919], "principal_strains_to_fit_the_film_percent": [-4.0, -4.0], "atomic_planes": 7, "atoms_in_its_first_plane": {"Sr": 1, "O": 1}}, "on_switching": {"about": "The downward state is the upward one inverted. Each electrode keeps one registry in both polarities, but its bonding can change. The effective screening length is ε₀ times the barrier's change over the displacement field's, and is negative where that bonding outweighs the imperfect screening.", "either_electrode": {"electron_barrier_with_the_polarisation_pointing_away_less_towards_it_eV": {"the_methods_agree_in_sign": "yes", "PBEsol_on_a_finer_k-mesh": 2.18, "r²SCAN+rVV10_with_spin": 2.73}}}, "polarised_upwards": {"outcome": "It stays polar, with 78% of the bulk's polarisation across its middle.", "between_the_outermost_cation_planes_A": 34.77, "barriers_at_the_bottom_and_top_eV": {"r²SCAN+rVV10": {"for_electrons": [2.22, -0.55], "for_holes": [-0.2, 2.57]}, "PBEsol": {"for_electrons": [1.77, -0.53], "for_holes": [-0.11, 2.19]}, "LDA": {"for_electrons": [1.72, -0.53], "for_holes": [-0.12, 2.13]}, "RPBE": {"for_electrons": [1.86, -0.53], "for_holes": [-0.11, 2.28]}, "TASK": {"for_electrons": [2.55, -0.56], "for_holes": [-0.02, 3.09]}, "PBEsol_on_a_finer_k-mesh": {"for_electrons": [1.71, -0.47], "for_holes": [-0.05, 2.13]}, "r²SCAN+rVV10_with_spin": {"for_electrons": [2.19, -0.54], "for_holes": [-0.17, 2.55]}}, "r²SCAN+rVV10_in_the_middle": {"upward_polarisation_of_its_structure_at_no_field_uC_per_cm2": 92.1, "upward_displacement_field_uC_per_cm2": 87.6, "strain_across_the_film_percent": -4.6}, "r²SCAN+rVV10_cation_planes_from_the_bottom": {"height_A": [0.0, 2.26, 4.36, 6.62, 8.71, 10.98, 13.07, 15.34, 17.43, 19.69, 21.79, 24.05, 26.15, 28.41, 30.49, 32.72, 34.77], "cations'_offset_above_their_layer's_anions_A": [0.41, 0.46, 0.39, 0.46, 0.38, 0.46, 0.39, 0.46, 0.39, 0.46, 0.38, 0.47, 0.39, 0.46, 0.38, 0.42, 0.31], "that_offset_in_the_bulk_A": [0.5, 0.71, 0.5, 0.71, 0.5, 0.71, 0.5, 0.71, 0.5, 0.71, 0.5, 0.71, 0.5, 0.71, 0.5, 0.71, 0.5], "states_at_the_Fermi_level_per_eV_and_cation": [0.0028, 0.00022, 3.8e-05, 8e-06, 1.3e-06, 2.2e-07, 1.3e-07, 1.2e-06, 7.2e-07, 1.6e-05, 1.6e-05, 0.00019, 0.0018, 0.0031, 0.37, 0.0063, 0.6], "cations'_mean_Bader_charge_e": [2.27, 1.43, 2.28, 1.43, 2.28, 1.43, 2.28, 1.43, 2.28, 1.43, 2.28, 1.43, 2.28, 1.43, 2.27, 1.43, 2.23]}, "r²SCAN+rVV10_interfaces": {"bottom": {"outermost_cations_to_the_electrode's_first_plane_A": 2.34, "that_plane's_buckling_A": 0.48, "outermost_non-metals'_heights_beyond_those_cations_A": {"O": [0.41, 0.41]}, "contacts_from_the_film_to_the_electrode": [{"pair": "O–Sr", "per_nm2": 28.3, "shortest_and_mean_A": [2.53, 2.53]}, {"pair": "Ti–O", "per_nm2": 7.1, "shortest_and_mean_A": [2.58, 2.58]}, {"pair": "Ti–Sr", "per_nm2": 28.3, "shortest_and_mean_A": [3.39, 3.39]}], "Bader_charge_of_the_electrode's_nearer_half_e_per_nm2": 3.44, "outermost_non-metals'_mean_Bader_charges_e": {"O": -1.28}, "search": "Of 2 structures relaxed on PET-MAD, no other was distinct and low enough to try in DFT."}, "top": {"outermost_cations_to_the_electrode's_first_plane_A": 1.98, "that_plane's_buckling_A": 0.35, "outermost_non-metals'_heights_beyond_those_cations_A": {"O": [-0.31, -0.31]}, "contacts_from_the_film_to_the_electrode": [{"pair": "Ti–O", "per_nm2": 7.1, "shortest_and_mean_A": [1.8, 1.8]}, {"pair": "O–Sr", "per_nm2": 28.3, "shortest_and_mean_A": [3.1, 3.1]}, {"pair": "Ti–Sr", "per_nm2": 28.3, "shortest_and_mean_A": [3.42, 3.42]}], "Bader_charge_of_the_electrode's_nearer_half_e_per_nm2": -0.45, "outermost_non-metals'_mean_Bader_charges_e": {"O": -1.28}, "search": "Of 2 structures relaxed on PET-MAD, no other was distinct and low enough to try in DFT."}}, "r²SCAN+rVV10_structure": {"formula": "Ti9O36Pb8Sr4Ru3", "cell_A": [[3.762, 0.0, 0.0], [0.0, 3.762, 0.0], [0.0, 0.0, 51.647]], "atoms_x_y_z_A": "O 1.88 1.88 -6.73; Sr 0.00 0.00 -6.57; O 0.00 1.88 -4.63; O 1.88 0.00 -4.63; Ru 1.88 1.88 -4.49; O 1.88 1.88 -2.58; Sr 0.00 0.00 -2.10; O 1.88 0.00 -0.41; O 0.00 1.88 -0.41; Ti 1.88 1.88 0.00; O 1.88 1.88 1.80; Pb 0.00 0.00 2.26; O 1.88 0.00 3.97; O 0.00 1.88 3.97; Ti 1.88 1.88 4.36; O 1.88 1.88 6.16; Pb 0.00 0.00 6.62; O 1.88 0.00 8.33; O 0.00 1.88 8.33; Ti 1.88 1.88 8.71; O 1.88 1.88 10.51; Pb 0.00 0.00 10.98; O 1.88 0.00 12.69; O 0.00 1.88 12.69; Ti 1.88 1.88 13.07; O 1.88 1.88 14.87; Pb 0.00 0.00 15.34; O 1.88 0.00 17.05; O 0.00 1.88 17.05; Ti 1.88 1.88 17.43; O 1.88 1.88 19.23; Pb 0.00 0.00 19.69; O 1.88 0.00 21.40; O 0.00 1.88 21.40; Ti 1.88 1.88 21.79; O 1.88 1.88 23.59; Pb 0.00 0.00 24.05; O 1.88 0.00 25.76; O 0.00 1.88 25.76; Ti 1.88 1.88 26.15; O 1.88 1.88 27.95; Pb 0.00 0.00 28.41; O 1.88 0.00 30.11; O 0.00 1.88 30.11; Ti 1.88 1.88 30.49; O 1.88 1.88 32.30; Pb 0.00 0.00 32.72; O 1.88 0.00 34.46; O 0.00 1.88 34.46; Ti 1.88 1.88 34.77; O 1.88 1.88 36.57; Sr 0.00 0.00 36.92; O 0.00 1.88 38.63; O 1.88 0.00 38.63; Ru 1.88 1.88 38.79; O 1.88 1.88 40.78; Sr 0.00 0.00 40.90; O 0.00 1.88 42.85; O 1.88 0.00 42.85; Ru 1.88 1.88 42.93"}}, "notes_on_the_results": {"doubts": ["In this stack, in r²SCAN+rVV10 a band edge at a face is past the Fermi level, so carriers have spilled into the film. "]}, "run_times": ["r²SCAN+rVV10 relaxation of the film's bulk crystal in VASP, 2 runs (5 atoms): 538 to 588 s each on 32 vCPUs (AMD EPYC).", "r²SCAN+rVV10, PBEsol, LDA, RPBE, TASK band edges of the film's bulk crystal in VASP (5 atoms): 45 s on 32 vCPUs (AMD EPYC).", "r²SCAN+rVV10, HSE06 band edges of the film's bulk crystal in VASP (5 atoms): 416 s on 32 vCPUs (Intel Xeon).", "r²SCAN+rVV10 Berry phases and PBEsol optical permittivity of the film's bulk crystal in VASP (5 atoms): 744 s on 32 vCPUs (AMD EPYC).", "r²SCAN+rVV10 relaxation of an electrode's bulk crystal in VASP (5 atoms): 482 s on 16 vCPUs (AMD EPYC).", "search for an interface's structure with the learned potential PET-MAD, 2 runs (35 atoms): 45 to 65 s each on 8 vCPUs (AMD EPYC, Intel Xeon).", "first relaxation of a capacitor with the learned potential PET-MAD (60 atoms): 19 s on 8 vCPUs (Intel Xeon).", "r²SCAN+rVV10 relaxation of a capacitor in VASP, with steps from PET-MAD, 3 runs (60 atoms): 1,551 to 3,181 s each on 32 vCPUs (AMD EPYC).", "r²SCAN+rVV10 single point of a capacitor in VASP, with Bader charges by critic2, 2 runs (60 atoms): 303 to 711 s each on 32 vCPUs (AMD EPYC, Intel Xeon).", "PBEsol, LDA, RPBE single points of a capacitor in VASP (60 atoms): 451 s on 32 vCPUs (AMD EPYC).", "PBEsol single point of a capacitor in VASP (60 atoms): 481 s on 32 vCPUs (Intel Xeon).", "r²SCAN+rVV10 single point of a capacitor with spin in VASP (60 atoms): 1,190 s on 32 vCPUs (Intel Xeon).", "TASK single point of a capacitor in VASP (60 atoms): 474 s on 32 vCPUs (AMD EPYC).", "r²SCAN+rVV10 band edges and Berry phase of a crystal that repeats the film's middle in VASP (5 atoms): 98 s on 32 vCPUs (Intel Xeon)."]}